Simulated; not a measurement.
{"formula": "CsMo3I3Cl4", "space_group": "P-31c", "property": "effective masses", "method": {"name": "r²SCAN+U+rVV10 without spin–orbit coupling or phonons, as the bare bands' conductivity masses, averaged over each edge's carriers at 300 K", "program": "The DFT code and BoltzTraP2 26.3.1"}, "notes": ["A carrier's mass is the harmonic mean over directions.", "The distance to the next band is the least at one k-point, among the states within 0.1 eV of the edge.", "A density-of-states mass gives the effective density of states at 300 K, and can lie under the conductivity mass where a band isn't parabolic.", "Spin–orbit coupling on its heavy atoms can change the masses markedly.", "Values are capped at 50 mₑ. A heavier mass is only rough, and the interpolation's noise can make it far too light.", "Coordinates of k are in the reciprocal axes of the conventional cell.", "The remaining notes are on the crystal's structure and ground state.", "A U works against bonds between atoms of Mo or W, and favours moments in their place. There are such bonds in this crystal, whose energy above the hull may therefore be much too high, unless the competing phases have them too.", "In our tests on five chlorides and bromides, the gap in r²SCAN with a U was up to 1.5 eV too narrow.", "With spin–orbit coupling a gap in r²SCAN+U+rVV10 is usually too narrow, so it needn't be nearer the real one than the gap without."], "caution": "Some of these results are doubtful; see the notes after them.", "structure": {"cell": {"a": 10.381, "c": 15.657}, "sites": [["Cs", "2b", 0, 0, 0], ["Cs", "2c", "1/3", "2/3", 0.25], ["Mo", "12i", 0.1876, 0.5226, 0.6823], ["I", "12i", 0.0495, 0.3582, 0.0856], ["Cl", "4f", "1/3", "2/3", 0.5562], ["Cl", "12i", 0.0583, 0.3865, 0.816]], "relaxed_in": "r²SCAN+U+rVV10 (U = 2.7 eV on Mo)", "starting_structure": "a calculated one from the Materials Cloud three-dimensional crystals database, as copied in the data set Massive Atomic Diversity"}, "values": {"electron_mass_mₑ": "over 50", "electron_masses_by_direction_mₑ": {"in the ab plane": "over 50", "along c": "over 50"}, "electron_density_of_states_mass_mₑ": 21, "effective_density_of_conduction_states_at_300_K_per_cm3": 2.4e+21, "conduction_bottom_at": "Γ", "distance_to_the_next_conduction_band_eV": 0.0, "hole_mass_mₑ": 6.6, "hole_masses_by_direction_mₑ": {"in the ab plane": 9.0, "along c": 4.3}, "hole_density_of_states_mass_mₑ": 7.5, "effective_density_of_valence_states_at_300_K_per_cm3": 5.1e+20, "valence_top_at": "Γ", "distance_to_the_next_valence_band_eV": 0.0}, "ground_state": {"method": "r²SCAN+U+rVV10", "program": "dft", "energy_above_hull_meV_per_atom": 280, "magnetic_order": "none"}, "notes_on_the_results": {"notes": ["Electrons, whose edge lies at Γ: 3700 mₑ in the ab plane and 1600 along c, with a harmonic mean of 2600. Their density-of-states mass, with all bands and valleys, is 20.8 mₑ. Two bands meet at the edge, to within 5 meV.", "With spin–orbit coupling the conduction bottom is at a point near k = (0.5, 0, 0.33), so the electrons' masses may differ from these.", "The remaining notes are on the crystal's structure and ground state.", "The lowest calculated mixture of competing phases rests on the fitted energy of Mo, with which that metal's compounds are usually off by 0.1 eV for each of its atoms, and seldom by over 0.3. Alloys and other metal-rich compounds of Mo are left out in r²SCAN+U+rVV10, and one of them might lower the mixture.", "The ground state's band edges weren't searched for again with spin–orbit coupling, so its gap with that may be too wide."], "on_the_method": {"known_error": "We have no test on bands as narrow as its electrons' and holes', whose masses depend strongly on the functional and the U, and whose real carriers often hop as small polarons."}}, "run_times": {"this_property": ["r²SCAN+U+rVV10 single point with band energies, 6 runs (44 atoms, 48 k-points): from 19 s (bands at 3 k-points) to 6.8 min (bands at 320 k-points) on 16 vCPUs (AMD EPYC), summing to 16 min.", "BoltzTraP2, band interpolation and Boltzmann transport (44 atoms, 34 bands, 66 irreducible k-points): 12 s on 4 vCPUs (AMD EPYC).", "Together these used 4.3 vCPU-hours."]}}